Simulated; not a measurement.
{"formula": "NaZn(BH4)3", "space_group": "P2_1/c", "property": "Bader charges", "method": {"name": "r²SCAN, with Bader's analysis of the density", "program": "our DFT code", "known_error": "In our tests on over 100 crystals, our DFT code's and VASP's mean charges of an element differed by 0.01 e in the median, and by about 0.3 e at most, in perchlorates, where our DFT code's match a calculation with all the electrons."}, "notes": ["Sites are numbered by element in the order of the structure's list, and are given only where an element's atoms differ by 0.05 e or more.", "A Bader charge is not an oxidation state: in a salt it's usually smaller, and in an alloy it also counts how the atoms share the space.", "Our own script averages the atoms' charges, and gives any maximum of the density on a bond between two like atoms of a non-metal or metalloid to those atoms.", "The remaining notes are on the crystal's structure and ground state.", "The gap in r²SCAN is typically 20 to 30% too narrow, by our tests."], "caution": "The crystal's structure or ground state is in some doubt; see the notes after the results.", "values": {"mean_charges_e": {"Na": 0.9, "Zn": 1.07, "B": 1.77, "H": -0.61}, "charges_of_unlike_sites_e": {"H1": -0.63, "H2": -0.59, "H3": -0.61, "H4": -0.64, "H5": -0.59, "H6": -0.6, "H7": -0.64, "H8": -0.58, "H9": -0.57, "H10": -0.62, "H11": -0.63, "H12": -0.58}, "mean_basin_volumes_Å3": {"Na": 10.0, "Zn": 12.3, "B": 3.9, "H": 10.6}}, "structure": {"cell": {"a": 9.332, "b": 4.395, "c": 16.12, "beta": 101.73}, "sites": [["Na", "4e", 0.202, 0.1287, 0.3474], ["Zn", "4e", 0.2673, 0.744, 0.5974], ["B", "4e", 0.1536, -0.2956, 0.2045], ["B", "4e", 0.1755, 0.6239, 0.4638], ["B", "4e", 0.499, 0.8559, 0.6253], ["H", "4e", -0.0374, 0.2877, 0.2823], ["H", "4e", 0.2125, 0.5547, 0.6868], ["H", "4e", 0.0588, -0.0238, 0.9295], ["H", "4e", 0.2346, 0.5907, 0.2643], ["H", "4e", 0.13, -0.0221, 0.6446], ["H", "4e", 0.1517, 0.8787, 0.4916], ["H", "4e", 0.2673, 0.6456, 0.4211], ["H", "4e", 0.2241, 0.0622, 0.0216], ["H", "4e", 0.3989, 0.4509, 0.1038], ["H", "4e", 0.4359, 0.0641, 0.306], ["H", "4e", 0.4366, 0.1522, 0.4322], ["H", "4e", 0.4536, -0.0935, 0.1341]], "relaxed_in": "r²SCAN", "starting_structure": "a calculated one from the Materials Project"}, "ground_state": {"method": "r²SCAN", "program": "our DFT code", "energy_above_hull_meV_per_atom": 15, "magnetic_order": "none"}, "notes_on_the_results": {"notes": ["The remaining notes are on the crystal's structure and ground state.", "The crystal's relaxation moved far from the starting structure."]}, "run_times": {"this_property": ["Our DFT code, r²SCAN single point with Bader charges (68 atoms, 70 k-points): 26 s on 16 vCPUs (AMD EPYC)."]}}